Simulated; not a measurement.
{"formula": "AgInMo2O8", "space_group": "P-3m1", "property": "spin–orbit splittings at the band edges", "method": {"name": "r²SCAN with spin–orbit coupling", "program": "dft", "known_error": "In our tests on 11 semiconductors with no atom heavier than tellurium, r²SCAN's split-off energies were typically 5% under the measured ones (in Carrier and Wei, arXiv:cond-mat/0403409), while its gaps are usually too narrow, and its spin splittings have had only one test against measurement (Sakano et al., arXiv:1205.3005)."}, "notes": ["The bands, and so the gap, were made self-consistent with spin–orbit coupling, with no atom moved.", "The crystal has an inversion, which with time reversal keeps every level twofold, so no band's spins are split.", "The remaining notes are on the crystal's structure and ground state.", "r²SCAN puts Cu's and Ag's filled d levels too high, so such a compound's gap is typically 0.8 to 1.5 eV too narrow, and can close."], "caution": "The crystal's structure or ground state is in some doubt; see the notes after the results.", "structure": {"cell": {"a": 5.83, "c": 6.509}, "sites": [["Ag", "1a", 0, 0, 0], ["In", "1b", 0, 0, 0.5], ["Mo", "2d", "1/3", "2/3", 0.21], ["O", "2d", "1/3", "2/3", 0.9472], ["O", "6i", 0.1653, 0.8347, 0.2959]], "relaxed_in": "r²SCAN", "starting_structure": "a calculated one from the Alexandria database"}, "values": {"r²SCAN_gap_without_the_coupling_eV": 3.43, "r²SCAN_gap_with_the_coupling_eV": 3.36, "valence_top_at": "M", "conduction_bottom_at": "L", "valence_spin_splitting_meV": 0, "valence_spin_splitting_coefficient_α_eV_Å": 0, "conduction_spin_splitting_meV": 0, "conduction_spin_splitting_coefficient_α_eV_Å": 0}, "measured": ["Measured on AgIn(MoO4)2 (phase not stated): optical gap 2.25 eV (powder, nanostructure, hydrothermal nanosheets, UV-vis diffuse reflectance).", "Measured on AgIn(MoO4)2 (phase not stated): optical gap 2.25 eV (powder, nanostructure, hydrothermal nanosheets, from absorption edge, UV-vis diffuse reflectance)."], "ground_state": {"method": "r²SCAN", "program": "dft", "energy_above_hull_meV_per_atom": 27, "magnetic_order": "none"}, "notes_on_the_results": {"notes": ["Without the coupling, neither edge is a threefold level that lies clear of the other bands, so no split-off energy is given.", "The remaining notes are on the crystal's structure and ground state.", "Another structure of this formula, one from the Materials Project in space group C2, lies 7 meV per atom below the crystal."]}, "run_times": {"this_property": ["r²SCAN+SOC single point with band energies (12 atoms, 4×4×4 k-mesh, with a search for the band edges over many further k-points): 9 s on 16 vCPUs (AMD EPYC)."]}}